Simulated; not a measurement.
{"material": "amorphous SiO₂/largely crystalline HfO₂ with an oxide layer of 75% Mg and 25% Ca", "family": "dipole layers between amorphous silica and largely crystalline hafnia", "design": {"dopant": "Mg", "codopant": "Ca", "share": 25}, "added_cations_1e14_per_cm2": {"Ca": 1.81, "Mg": 5.44}, "method": "Learned potentials made this structure. NEP89 quenched the two films, and PET-MAD relaxed them, and then, with every mass set to 25 u, melted the middle of the stack at 5000 K, held it at 3200 K for 4.5 ps, cooled it to 1400 K in 9 ps and then to 100 K, and relaxed it. r²SCAN at 500 eV (PAW, Γ point, dipole correction) then relaxed it for up to 12 steps, towards 0.12 eV/Å. Atoms tagged 0 stayed where the potentials put them, and those tagged 2 moved as one body. The undoped stacks' and crystalline oxides' values were calculated beforehand in the DFT code, with the same PAW files. A threshold shift is the vacuum step of a blank, which is the same stack with a layer of HfO₂, less this stack's.", "check_against_measurements": "This method missed its check: for six elements, differences between mean shifts were 0.32 V off, where 0.25 was allowed and predicting no change gives 0.44. That supports a large change's direction, and not its size. The other quantities are unchecked. No measured shift was compared for Ca.", "limits": "There is no silicon channel, gate metal or fixed charge, and the layer was put at the interface by hand. The potentials have no explicit long-range electrostatics. PET-MAD's energies favour large dipoles more than r²SCAN's do, so it probably exaggerates differences between layers. The slab's free faces can set its gap. The melt's height is fixed by an assumed volume for each oxide, which the added thickness mostly repeats.", "note": "This is one small glass. Its step scatters from glass to glass by 0.6 to 1.2 V, depending on the layer, so only the mean of many is a prediction. A state's shares are as the DFT code divides it among the atoms, and another division would give other shares.", "zero_of_the_shifts": "The blank only adds HfO₂ to HfO₂, which should shift nothing, yet its vacuum step lies 0.26 ± 0.05 V from that of the stack with no layer, for an unknown cause. So the zero of these shifts is unsure by about that much, and those from the blank were mostly more negative than the measured ones.", "threshold_shift_of_all_cells_V": {"mean": -0.391, "standard_error": 0.074, "cells": 128, "mean_from_the_stack_with_no_layer": -0.126}, "r2SCAN": {"vacuum_step_hafnia_less_silica_eV": -0.526, "slab_gap_eV": 4.504, "highest_filled_state_shares": {"Si": 0.0, "O": 0.95, "Hf": 0.05, "Mg": 0.0, "Ca": 0.0}, "lowest_empty_state_shares": {"Si": 0.21, "O": 0.63, "Hf": 0.08, "Mg": 0.05, "Ca": 0.03}, "threshold_shift_V": -0.715, "largest_force_left_eV_per_angstrom": 0.094, "dopants": {"Ca": {"effective_coordination_number": 3.68, "oxygen_bond_angstrom": 2.29, "share_of_its_oxygens_on_Si": 0.71, "share_of_its_oxygens_on_Hf": 0.43}, "Mg": {"effective_coordination_number": 4.66, "oxygen_bond_angstrom": 2.073, "share_of_its_oxygens_on_Si": 0.48, "share_of_its_oxygens_on_Hf": 0.61}}, "Si_O_Si_bridges": 40, "oxygens_on_one_Si": 16, "O_O_bonds": 0}, "structure_from_the_learned_potentials": {"cell_angstrom": [10.5, 10.5, 28.0], "elements": "Si Si O O O O Si Si O Si Si Si O O Si O O O O O Si Si Si O Si Si O O Si Si O Si O O O O O Si Si O O O O O O O O O O O Si O Si O O O Si O O O Si O O O O O O O O Si Si O O O O O Hf Hf Hf O O O Hf O O O O O Hf O Hf O Hf O O O O Hf O O Hf O Hf Hf Hf O O Hf Hf O Hf O O O O O Hf O O O O O Hf Hf Hf O Hf O Hf O O O O O O Hf O O O O O Hf O Hf Mg Mg O Mg Ca O O O Mg Ca O O O Mg O Mg", "tags": "1110111010001000001010101001111100010000111001100100101001011110011001011121111112121222212121211222122211121122221211122121211222111122222211211111111111111111", "positions_angstrom": [[2.708, 0.677, 12.316], [8.122, 1.117, 9.136], [1.991, 5.748, 9.47], [2.651, 1.291, 7.102], [10.104, 0.097, 12.823], [8.866, 7.799, 12.155], [4.706, 7.582, 11.91], [8.625, 1.405, 5.992], [7.722, 5.407, 11.282], [2.862, 2.906, 7.032], [1.826, 6.92, 8.385], [10.411, 3.842, 5.943], [4.46, 6.001, 11.884], [6.499, 3.457, 7.266], [7.624, 4.631, 7.31], [4.256, 3.054, 6.111], [7.015, 5.874, 6.486], [8.949, 10.359, 5.57], [6.347, 7.719, 12.14], [7.37, 8.236, 5.444], [9.085, 0.929, 11.853], [3.783, 0.12, 7.139], [2.328, 4.194, 9.751], [3.461, 9.398, 6.108], [7.701, 7.075, 11.338], [7.291, 8.768, 8.65], [8.755, 1.414, 7.636], [8.606, 3.052, 16.463], [8.472, 2.248, 15.066], [7.284, 4.192, 10.164], [7.573, 0.606, 12.392], [4.675, 4.424, 11.614], [2.096, 7.242, 5.239], [6.136, 8.044, 7.76], [7.091, 1.838, 5.506], [5.186, 3.659, 12.91], [9.135, 4.276, 6.855], [0.604, 6.722, 5.726], [6.324, 7.329, 6.297], [3.176, 3.6, 8.491], [4.289, 0.812, 12.66], [2.454, 10.112, 11.048], [7.614, 2.549, 9.872], [7.843, 4.937, 8.874], [9.776, 2.42, 5.361], [7.554, 7.788, 9.888], [1.78, 8.288, 9.336], [1.421, 3.504, 6.526], [3.222, 7.095, 7.562], [9.635, 2.479, 11.785], [3.409, 7.758, 6.084], [8.639, 8.682, 7.691], [5.262, 8.132, 15.567], [4.869, 7.239, 5.575], [4.268, 8.251, 10.478], [10.0, 7.893, 5.461], [8.78, 8.806, 6.043], [3.79, 8.246, 13.039], [7.026, 10.352, 8.898], [5.693, 4.14, 10.371], [0.646, 3.095, 11.748], [5.991, 9.339, 14.669], [0.919, 3.512, 10.178], [5.224, 0.85, 6.915], [3.758, 9.966, 8.6], [0.858, 4.272, 12.826], [3.252, 3.946, 11.037], [0.204, 5.249, 5.106], [0.657, 6.54, 7.344], [3.095, 9.178, 9.845], [5.748, 2.313, 6.394], [9.156, 0.492, 10.243], [3.276, 3.882, 17.946], [5.9, 2.386, 19.241], [7.93, 2.416, 22.889], [6.216, 0.615, 17.13], [10.105, 7.469, 15.53], [5.068, 4.368, 18.667], [5.337, 7.714, 18.776], [2.147, 0.016, 13.73], [9.908, 2.567, 14.358], [2.68, 5.921, 22.882], [10.312, 7.491, 18.747], [10.372, 2.419, 22.832], [8.554, 8.571, 14.917], [7.932, 5.915, 22.884], [2.674, 9.42, 22.886], [10.326, 7.672, 20.875], [9.077, 7.668, 22.461], [1.112, 7.429, 17.131], [6.49, 9.416, 21.361], [0.985, 2.352, 19.101], [9.078, 0.665, 22.464], [1.168, 5.843, 19.218], [7.603, 4.162, 21.072], [3.711, 8.732, 15.772], [9.16, 8.363, 17.348], [3.824, 0.667, 22.462], [5.076, 0.666, 20.877], [7.605, 0.664, 21.076], [0.732, 4.24, 14.844], [5.077, 7.665, 20.875], [3.824, 7.669, 22.459], [3.826, 4.168, 22.463], [10.35, 0.706, 18.709], [6.365, 9.414, 19.293], [0.753, 4.178, 17.089], [1.241, 5.921, 21.356], [7.76, 9.643, 16.517], [6.148, 3.838, 17.128], [6.49, 5.915, 21.36], [7.604, 7.667, 21.074], [5.076, 4.166, 20.878], [10.328, 0.667, 20.876], [0.805, 9.442, 19.164], [10.373, 5.92, 22.829], [2.28, 5.609, 17.418], [8.566, 0.387, 17.951], [0.733, 0.332, 16.768], [2.354, 7.671, 21.067], [2.355, 0.67, 21.07], [3.869, 9.072, 18.672], [6.489, 2.413, 21.362], [7.367, 2.212, 17.794], [1.238, 9.42, 21.356], [8.865, 2.618, 19.078], [4.898, 0.384, 18.708], [10.368, 9.42, 22.831], [1.241, 2.419, 21.358], [2.679, 2.42, 22.887], [8.698, 0.634, 15.307], [9.793, 5.607, 15.114], [6.21, 8.161, 16.916], [3.298, 0.882, 17.727], [5.115, 9.416, 22.829], [9.077, 4.164, 22.459], [5.121, 2.416, 22.835], [5.123, 5.92, 22.835], [7.926, 9.416, 22.894], [2.355, 4.169, 21.072], [6.258, 5.928, 19.295], [10.094, 4.165, 18.76], [10.327, 4.165, 20.873], [0.558, 0.876, 14.806], [7.6, 9.162, 13.297], [2.896, 7.227, 14.545], [1.75, 1.93, 12.074], [6.027, 1.83, 12.919], [5.979, 4.573, 14.94], [2.282, 5.512, 15.37], [9.154, 5.876, 18.622], [7.092, 2.615, 14.37], [2.394, 9.556, 17.439], [0.491, 8.63, 12.222], [4.092, 6.264, 17.995], [1.717, 2.406, 15.299], [5.081, 6.664, 14.969], [4.071, 9.912, 14.136], [1.004, 7.946, 14.259], [2.158, 2.395, 17.318]]}, "structure_after_r2SCAN": {"cell_angstrom": [10.5, 10.5, 28.0], "elements": "Si Si O O O O Si Si O Si Si Si O O Si O O O O O Si Si Si O Si Si O O Si Si O Si O O O O O Si Si O O O O O O O O O O O Si O Si O O O Si O O O Si O O O O O O O O Si Si O O O O O Hf Hf Hf O O O Hf O O O O O Hf O Hf O Hf O O O O Hf O O Hf O Hf Hf Hf O O Hf Hf O Hf O O O O O Hf O O O O O Hf Hf Hf O Hf O Hf O O O O O O Hf O O O O O Hf O Hf Mg Mg O Mg Ca O O O Mg Ca O O O Mg O Mg", "tags": "1110111010001000001010101001111100010000111001100100101001011110011001011121111112121222212121211222122211121122221211122121211222111122222211211111111111111111", "positions_angstrom": [[2.739, 0.492, 12.324], [8.156, 1.078, 9.131], [1.948, 5.715, 9.456], [2.651, 1.291, 7.102], [10.117, -0.16, 12.742], [8.898, 7.66, 12.092], [4.726, 7.444, 11.831], [8.625, 1.405, 5.992], [7.678, 5.319, 11.261], [2.862, 2.906, 7.032], [1.826, 6.92, 8.385], [10.411, 3.842, 5.943], [4.552, 5.863, 11.754], [6.499, 3.457, 7.266], [7.624, 4.631, 7.31], [4.256, 3.054, 6.111], [7.015, 5.874, 6.486], [8.949, 10.359, 5.57], [6.354, 7.64, 12.076], [7.37, 8.236, 5.444], [9.13, 0.72, 11.786], [3.783, 0.12, 7.139], [2.3, 4.157, 9.746], [3.461, 9.398, 6.108], [7.701, 6.989, 11.286], [7.291, 8.768, 8.65], [8.755, 1.414, 7.636], [8.561, 2.64, 16.435], [8.426, 1.898, 15.003], [7.282, 4.127, 10.129], [7.608, 0.406, 12.286], [4.7, 4.281, 11.525], [2.096, 7.242, 5.239], [6.136, 8.044, 7.76], [7.091, 1.838, 5.506], [5.204, 3.458, 12.786], [9.135, 4.276, 6.855], [0.604, 6.722, 5.726], [6.324, 7.329, 6.297], [3.176, 3.6, 8.491], [4.31, 0.602, 12.71], [2.503, 9.988, 11.027], [7.687, 2.507, 9.869], [7.843, 4.937, 8.874], [9.776, 2.42, 5.361], [7.566, 7.745, 9.852], [1.781, 8.268, 9.323], [1.421, 3.504, 6.526], [3.222, 7.095, 7.562], [9.694, 2.259, 11.754], [3.409, 7.758, 6.084], [8.639, 8.682, 7.691], [5.239, 7.744, 15.464], [4.869, 7.239, 5.575], [4.3, 8.143, 10.399], [10.0, 7.893, 5.461], [8.78, 8.806, 6.043], [3.749, 8.019, 12.954], [7.026, 10.352, 8.898], [5.687, 4.0, 10.257], [0.687, 2.895, 11.704], [5.998, 8.974, 14.63], [0.925, 3.398, 10.151], [5.224, 0.85, 6.915], [3.758, 9.966, 8.6], [0.867, 4.041, 12.808], [3.226, 3.885, 11.021], [0.204, 5.249, 5.106], [0.657, 6.54, 7.344], [3.135, 9.106, 9.816], [5.748, 2.313, 6.394], [9.208, 0.37, 10.158], [3.204, 3.406, 17.899], [5.855, 1.868, 19.148], [7.866, 1.89, 22.797], [6.151, 0.118, 17.056], [10.107, 7.086, 15.453], [5.011, 3.852, 18.582], [5.297, 7.2, 18.677], [2.134, -0.271, 13.66], [9.884, 2.202, 14.332], [2.616, 5.394, 22.791], [10.246, 6.982, 18.662], [10.308, 1.892, 22.74], [8.58, 8.213, 14.831], [7.868, 5.388, 22.792], [2.609, 8.893, 22.795], [10.261, 7.145, 20.783], [9.012, 7.142, 22.37], [1.075, 6.972, 17.058], [6.426, 8.889, 21.27], [0.923, 1.85, 19.006], [9.013, 0.139, 22.372], [1.114, 5.35, 19.13], [7.539, 3.636, 20.98], [3.702, 8.356, 15.691], [9.097, 7.871, 17.274], [3.76, 0.141, 22.37], [5.012, 0.14, 20.785], [7.541, 0.137, 20.984], [0.716, 3.861, 14.81], [5.012, 7.139, 20.783], [3.76, 7.142, 22.367], [3.762, 3.642, 22.372], [10.291, 0.205, 18.635], [6.325, 8.896, 19.191], [0.708, 3.715, 17.001], [1.176, 5.394, 21.264], [7.709, 9.173, 16.439], [6.054, 3.319, 17.029], [6.426, 5.388, 21.269], [7.54, 7.141, 20.982], [5.012, 3.64, 20.787], [10.263, 0.141, 20.784], [0.744, 8.936, 19.076], [10.309, 5.394, 22.737], [2.239, 5.14, 17.354], [8.519, -0.092, 17.847], [0.666, -0.126, 16.677], [2.29, 7.145, 20.976], [2.291, 0.144, 20.979], [3.826, 8.557, 18.584], [6.425, 1.887, 21.27], [7.314, 1.71, 17.704], [1.173, 8.894, 21.265], [8.801, 2.103, 19.011], [4.845, -0.127, 18.628], [10.304, 8.894, 22.74], [1.176, 1.893, 21.267], [2.615, 1.893, 22.796], [8.559, 0.269, 15.204], [9.782, 5.231, 15.061], [6.18, 7.671, 16.81], [3.243, 0.392, 17.663], [5.051, 8.889, 22.738], [9.013, 3.638, 22.368], [5.057, 1.889, 22.744], [5.058, 5.393, 22.743], [7.861, 8.89, 22.803], [2.291, 3.643, 20.98], [6.197, 5.409, 19.203], [10.024, 3.655, 18.665], [10.262, 3.639, 20.782], [0.527, 0.505, 14.749], [7.662, 9.001, 13.269], [2.895, 6.848, 14.456], [1.812, 1.752, 12.024], [6.047, 1.624, 12.79], [5.891, 4.211, 14.907], [2.281, 5.107, 15.309], [9.098, 5.365, 18.55], [7.09, 2.354, 14.273], [2.338, 9.067, 17.374], [0.57, 8.386, 12.184], [4.072, 5.767, 17.849], [1.71, 2.0, 15.232], [5.023, 6.307, 14.801], [4.066, 9.624, 14.126], [1.016, 7.604, 14.199], [2.109, 1.918, 17.264]]}, "run_times": ["melt and quench of 2 cells with the learned potential PET-MAD, 64 runs (160 atoms): 2,763 to 6,867 s each on 4 vCPUs (AMD EPYC).", "r²SCAN relaxation, 128 runs (160 atoms): 96 to 1,149 s each on 16 vCPUs (AMD EPYC, Intel Xeon).", "HSE06 single point, 4 runs (160 atoms): 396 to 776 s each on 16 vCPUs (AMD EPYC, Intel Xeon)."]}